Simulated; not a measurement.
{"formula": "Sb2AsSe2", "space_group": "C2/m", "property": "Bader charges", "method": {"name": "r²SCAN+rVV10, with Bader's analysis of the density", "program": "our DFT code", "known_error": "In our tests on over 100 crystals, our DFT code's and VASP's mean charges of an element differed by 0.01 e in the median, and by about 0.3 e at most, in perchlorates, where our DFT code's match a calculation with all the electrons."}, "notes": ["Sites are numbered by element in the order of the structure's list, and are given only where an element's atoms differ by 0.05 e or more.", "A Bader charge is not an oxidation state: in a salt it's usually smaller, and in an alloy it also counts how the atoms share the space.", "Our own script averages the atoms' charges, and gives any maximum of the density on a bond between two like atoms of a non-metal or metalloid to those atoms.", "The values leave out spin–orbit coupling.", "The remaining notes are on the crystal's structure and ground state.", "The ground state's two gaps alone don't show whether spin–orbit coupling has inverted the bands."], "caution": "The crystal's structure or ground state is in some doubt; see the notes after the results.", "values": {"mean_charges_e": {"Sb": 0.81, "As": -0.25, "Se": -0.69}, "charges_of_unlike_sites_e": {"Sb1": 1.0, "Sb2": 0.62, "Se1": -0.72, "Se2": -0.66}, "mean_basin_volumes_Å3": {"Sb": 25.1, "As": 25.6, "Se": 28.6}}, "structure": {"cell": {"a": 11.145, "b": 4.035, "c": 12.979, "beta": 114.29}, "sites": [["Sb", "4i", 0.0875, 0, 0.3982], ["Sb", "4i", 0.288, 0, 0.837], ["As", "4i", 0.1145, 0, 0.0116], ["Se", "4i", 0.328, 0, 0.4208], ["Se", "4i", 0.4804, 0, 0.77]], "relaxed_in": "r²SCAN+rVV10", "starting_structure": "a calculated one, made by putting other elements into a structure from the Materials Project or the Crystallography Open Database and relaxing it with the learned potential PET-OMat"}, "ground_state": {"method": "r²SCAN+rVV10", "program": "our DFT code", "energy_above_hull_meV_per_atom": 0, "magnetic_order": "none"}, "notes_on_the_results": {"notes": ["The remaining notes are on the crystal's structure and ground state.", "In r²SCAN+rVV10, a gap as narrow as this crystal's is often half the real one, or less."]}, "run_times": {"this_property": ["Our DFT code, r²SCAN+rVV10 single point with Bader charges (10 atoms, 180 k-points): 14 s on 16 vCPUs (AMD EPYC)."]}}